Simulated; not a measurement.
{"formula": "GaNpO", "space_group": "Pmmn", "property": "magnetic ground state among collinear orders", "method": {"name": "r²SCAN", "program": "dft", "known_error": "On compounds of Ce, Yb and the actinides in our tests, it told rightly whether a magnet has a net moment or is an antiferromagnet in 29 of 41, and gave moments to 30 of 43 that have no magnetic order."}, "notes": ["The moments are spins alone, and a site's is that within a sphere whose radius is about 0.4 of its atom's shortest bond.", "The values with spin–orbit coupling rest on a further run, with no atom moved and the spins started along c. All the others leave it out. A small change in an actinide's spin doesn't show that the coupling matters little.", "The polarisation is averaged over about 0.1 eV.", "A partly filled 5f shell has several states in r²SCAN, and a calculation can end in one that is up to 0.1 eV per atom above the lowest, with another gap and another ranking of the magnetic orders. In our tests, r²SCAN's volumes for metals with moments on uranium, plutonium or americium ran from 6% too small to 15% too large. An order of the 5f electrons can distort a crystal far more here than it really does: in our tests it strained a cubic one by 3.5%.", "The moments on neptunium are the spins alone, without the orbital moment, which opposes the spin and is usually as large or larger. The real moments on neptunium, and their order, may be quite different, and in many such metals they vanish.", "DFT can miss strong correlation in the 5f bands of neptunium, so the real states at the Fermi level may be quite different.", "Without a U, r²SCAN can turn an insulating oxide or halide with moments into a metal.", "r²SCAN can give a metal moments that are too large, or that the real one lacks, and can choose the wrong order."], "caution": "Some of these results are doubtful; see the notes after them.", "values": {"magnetic_order": "ferromagnetic", "kind_of_order_is_decided_in_this_method": false, "net_moment_μB_per_formula_unit": 4.33, "magnetisation_T": 0.95, "site_moments_μB": {"Np": 3.38, "O": -0.04}, "spin_polarisation_at_fermi_level_percent": 33, "with_spin_orbit": {"sizes_of_spin_moments_μB": {"Np": 3.22}, "net_spin_moment_μB_per_formula_unit": 4.15}, "without_it_on_the_same_k_points": {"sizes_of_spin_moments_μB": {"Np": 3.38}, "net_spin_moment_μB_per_formula_unit": 4.3}, "list_of_orders_from_another_structure_or_filling": [{"order": "spins opposed in half of the Np–Np pairs at 3.38 Å, half at 3.88 Å, all at 4.77 Å and half at 6.38 Å", "energy_meV_per_magnetic_atom": -49}, {"order": "spins opposed in none of the Np–Np pairs at 3.38 Å, all at 3.88 Å, none at 4.77 Å and all at 6.38 Å", "energy_meV_per_magnetic_atom": -39}, {"order": "spins opposed in none of the Np–Np pairs at 3.38 Å, none at 3.88 Å, none at 4.77 Å and all at 6.38 Å", "energy_meV_per_magnetic_atom": -27}, {"order": "spins opposed in none of the Np–Np pairs at 3.38 Å, all at 3.88 Å, none at 4.77 Å and none at 6.38 Å", "energy_meV_per_magnetic_atom": -10.9}, {"order": "parallel spins", "energy_meV_per_magnetic_atom": 0}]}, "structure": {"origin_choice": 2, "cell": {"a": 3.446, "b": 3.492, "c": 8.821}, "sites": [["Ga", "2a", 0.25, 0.25, 0.0449], ["Np", "2b", 0.25, 0.75, 0.3347], ["O", "2b", 0.25, 0.75, 0.6015]], "relaxed_in": "r²SCAN", "starting_structure": "a calculated one from the Alexandria database"}, "ground_state": {"method": "r²SCAN", "program": "dft", "energy_above_hull_meV_per_atom": 255}, "notes_on_the_results": {"notes": ["Opposed spins lay about as low or lower in the rougher runs, and that order may not have been relaxed in the structure by which parallel spins then gained, so the kind of order isn't decided.", "By their coarse meshes of k-points, the list's energies can be several meV off.", "The crystal's relaxation began in space group P4/nmm with 6 atoms in the primitive cell, and didn't keep that symmetry.", "The pairs that O bridges at over 140° are Np–O–Np at 4.91 Å (154°).", "This is the lowest state found from eight collinear starts. The list's distances and energies, per Np, are from rougher runs with fewer k-points, on the structure to which parallel spins first relaxed. With the two compared states relaxed and with the full k-points, the lowest of them no longer lies lower. One opposed order ends in a cell of another shape, which differs from this one by a strain of up to 9%, and lies 16.8 meV per Np above this state. That isn't a coupling of the spins. The list leaves out further states, from +13.7 up.", "Parallel spins gain 179 meV per Np by a distortion that changes the crystal's symmetry, to which an opposed order led. Much of that gain may come from another filling of the f orbitals, and not from the atoms' moves.", "The list is from before parallel spins gained 179 meV per Np, so its differences hold much of that gain, and aren't couplings of the spins.", "Spin–orbit coupling takes the ground state's density of states at the Fermi level from 0.39 to 0.54 per eV per atom."]}}